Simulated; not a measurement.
{"formula": "Co2Ga", "space_group": "I4/mmm", "property": "electric field gradients and quadrupole couplings", "method": {"name": "r²SCAN", "program": "dft", "known_error": "In our tests on 74 crystals, none a known magnet or with a U, 83 quadrupole couplings lay typically 10% from the measured ones, but small ones can be far off, and in four salts with nearly degenerate d orbitals Fe's Mössbauer splittings were mostly 1.6 to 3 times too large."}, "notes": ["The gradients are for atoms at rest. Vzz is the tensor's principal value of largest size. A coupling is the size of eQVzz/h, for the isotope's tabulated quadrupole moment Q (Stone, IAEA, INDC(NDS)-0833, 2021).", "The gradients are those of the magnetic state, whose order, uneven filling of the orbitals or slight distortion can give a site a gradient or an asymmetry that the structure's symmetry forbids. Where it makes a site's atoms differ, the largest is given. An NQR line leaves out the hyperfine field of that order, which would split it.", "The remaining notes are on the crystal's structure and ground state.", "r²SCAN puts the magnetic metals Cr, Fe and Co too low in energy beside many of their compounds, so one that has been made can seem unstable, most of all where that element is among its competing phases.", "r²SCAN can give a metal moments that are too large, or that the real one lacks, and can choose the wrong order."], "caution": "Some of these results are doubtful; see the notes after them.", "structure": {"cell": {"a": 2.902, "c": 8.36}, "sites": [["Co", "4e", 0, 0, 0.3259], ["Ga", "2a", 0, 0, 0]], "relaxed_in": "r²SCAN", "starting_structure": "a calculated one from the Alexandria database"}, "values": {"sites": {"Co": {"Vzz_1e21_V_per_m2": -2.31, "asymmetry": 0.0, "isotope": "59Co", "quadrupole_coupling_size_MHz": 23.4, "highest_NQR_line_MHz": 5.02}, "Ga": {"Vzz_1e21_V_per_m2": -3.49, "asymmetry": 0.0, "Vzz_axis": "along c (towards a neighbouring Co)", "isotope": "69Ga", "quadrupole_coupling_size_MHz": 14.4, "highest_NQR_line_MHz": 7.22}}}, "ground_state": {"method": "r²SCAN", "program": "dft", "energy_above_hull_meV_per_atom": 59, "magnetic_order": "ferromagnetic"}, "notes_on_the_results": {"notes": ["By Löwdin's projections, Ga's p orbital along the axis of Vzz holds 1.01 electrons, and the two across it 0.84 each on average. These counts move charge from anions to cations, so they compare only between sites with like neighbours, and to about 0.03 electron. In our tests an imbalance of under 0.2 electron followed the gradient poorly.", "At Co, a coarser mesh of k-points may change the gradient by up to a quarter, or by 0.04 × 10²¹ V/m² where it is small."]}, "run_times": {"this_property": ["r²SCAN single point with electric field gradients (3 atoms, 30,375 k-points, spin-polarised): 57 s on 16 vCPUs (AMD EPYC).", "r²SCAN single point with electric field gradients (3 atoms, 10,976 k-points, spin-polarised): 86 s on 4 vCPUs (AMD EPYC).", "r²SCAN single point (3 atoms, 6,561 k-points, spin-polarised): 58 s on 4 vCPUs (AMD EPYC).", "Together these used 25 vCPU-minutes."]}}